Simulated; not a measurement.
{"formula": "BeSnF4", "space_group": "P2_1/m", "property": "relaxed structure and formation energy", "method": {"name": "r²SCAN+rVV10", "program": "dft", "known_error": "On layered crystals in our tests, it missed measured formation enthalpies by 0.08 eV per atom and volumes by 1.9% on average; but in 131 F-rich crystals, r²SCAN+rVV10, mostly without a U, made every volume smaller than the measured one, by 6% on average. Its competing phases and elements may have used any of our builds. Put on one zero, their energies agreed within 0.13 meV per atom in nine of ten, but about one magnetic run in fifty ended in another state."}, "notes": ["A learned potential took the relaxation's first steps, and DFT finished it. No distortion of lower symmetry was looked for, except any that an order of spins or orbitals brings, so the crystal may be unstable against one.", "The values with spin–orbit coupling rest on a further run, with no atom moved. All the others leave it out.", "The hull is built from a list of measured and predicted phases of these elements, in the same method. Most of those were relaxed by a learned potential and then loosely by DFT, which in a few left the potential's cell as it was.", "A label such as F1 counts that element's sites, in the structure's order.", "The formation energy is relative to hcp Be, grey Sn and F₂ molecules.", "The gap of a halide in r²SCAN+rVV10 is typically 25 to 35% too narrow, by our tests."], "values": {"formation_energy_eV_per_atom": -2.976, "energy_above_hull_meV_per_atom": 10, "cohesive_energy_eV_per_atom": 4.79, "band_gap_eV": 4.83, "gap_is_direct": false, "least_direct_gap_eV": 5.02, "density_g_per_cm3": 4.07, "volume_Å3_per_atom": 13.84, "magnetic_order": "none", "formation_energy_with_spin_orbit_eV_per_atom": -2.97, "band_gap_with_spin_orbit_eV": 4.8, "least_direct_gap_with_spin_orbit_eV": 4.99, "dimensions_of_bonding": 2, "is_polar": false, "nearest_neighbours_Å": {"Be–F": 1.54, "Sn–F": 2.13}, "neighbours": {"Be": "4 F (2 at 1.54, 1 at 1.56 and 1 at 1.57 Å) [BeF₄ tetrahedron, angles 104 to 112°]", "Sn": "6 F (4 at 2.13 to 2.29 and 2 at 2.82 Å) [1 more F at 3.06 Å]", "F1": "1 Be at 1.57 Å and 1 Sn at 2.13 Å", "F2": "1 Be at 1.56 Å and 1 Sn at 2.18 Å", "F3": "1 Be at 1.54 Å and 2 Sn at 2.29 and 2.82 Å"}, "shortest_distances_of_other_pairs_Å": {"Be–Sn": 3.26}, "lowest_mixture_of_other_formulas": [{"formula": "BeF2", "space_group": "P3_121", "share_of_atoms": 0.5, "formation_energy_eV_per_atom": -3.525, "structure_is_from": "the Materials Project"}, {"formula": "SnF2", "space_group": "Pbcn", "share_of_atoms": 0.5, "formation_energy_eV_per_atom": -2.446, "structure_is_from": "our own calculations"}], "energy_above_that_mixture_meV_per_atom": 10}, "structure": {"cell": {"a": 4.805, "b": 6.857, "c": 5.057, "beta": 94.58}, "sites": [["Be", "2e", 0.2317, 0.25, 0.0965], ["Sn", "2e", 0.7281, 0.25, 0.6254], ["F", "2e", 0.3494, 0.25, 0.8157], ["F", "2e", 0.9088, 0.25, 0.0338], ["F", "4f", 0.3298, 0.0708, 0.2628]], "relaxed_in": "r²SCAN+rVV10", "before_relaxation": {"source": "a calculated one from the Alexandria database", "space_group": "P2_1/m", "cell": {"a": 4.946, "b": 7.142, "c": 5.155, "beta": 95.74}, "sites": [["Be", "2e", 0.2214, 0.25, 0.1113], ["Sn", "2e", 0.7053, 0.25, 0.6403], ["F", "2e", 0.334, 0.25, 0.8338], ["F", "2e", 0.9036, 0.25, 0.0525], ["F", "4f", 0.3223, 0.0757, 0.276]]}}, "notes_on_the_results": {"notes": ["Through its 4 F, Be shares an edge with 1 Sn, and corners with 4 Sn. Through its 6 F, Sn shares edges with 1 Be and 2 Sn, and corners with 4 Be.", "The strongest bonds, judged by their lengths, form layers, and the shortest contact between those is Sn–F at 2.82 Å.", "The SnF₂ in the mixture lies 5 meV per atom below a measured form, which is in space group C2/c (COD 1523455).", "Another structure of this formula, one built by analogy with a form of SrBeF₄, in space group Pnma, lies 4 meV per atom below the crystal, which counts as a tie, and has nearly the same volume.", "No moments survive from a start with parallel spins.", "The band gap is indirect, from a point near k = (0, 0.17, 0.5) to the zone-boundary point k = (0.5, 0.5, 0). The least direct gap lies at the zone-boundary point k = (0, 0, 0.5). Here k is in the reciprocal axes of the conventional cell."]}, "run_times": {"relaxation_and_ground_state": ["The learned potential PET-MAD, first guess at the structure, which DFT may not use (12 atoms): 13 s on 4 vCPUs (AMD EPYC).", "r²SCAN+rVV10 single point, 2 runs (12 atoms): 9 s (36 k-points) and 16 s (60 k-points, spin-polarised) on 4 vCPUs (Intel Xeon).", "r²SCAN+rVV10 relaxation, 2 runs (12 atoms): 8 s (240 k-points, 2 steps) and 11 s (60 k-points, 9 steps) on 16 vCPUs (AMD EPYC).", "r²SCAN+rVV10 single point with band energies (12 atoms, 60 k-points, bands at 126 k-points): 8 s on 16 vCPUs (AMD EPYC).", "r²SCAN+rVV10 single point with band energies (12 atoms, 60 k-points, bands at 20 k-points): 12 s on 4 vCPUs (Intel Xeon).", "r²SCAN+rVV10+SOC single point with band energies (12 atoms, 36 k-points, bands at 14 k-points): 6 s on 16 vCPUs (AMD EPYC).", "Together these used 12 vCPU-minutes."]}}